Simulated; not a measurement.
{"formula": "Cs2SrP2O7", "space_group": "C2/c", "property": "electric field gradients and quadrupole couplings", "method": {"name": "r²SCAN", "program": "dft", "known_error": "In our tests on 74 crystals, 83 quadrupole couplings of various elements lay typically 10% from the measured ones, and within 25% four times in five, though small ones can be far off."}, "notes": ["The gradients are for atoms at rest. Vzz is the tensor's principal value of largest size. A coupling is the size of eQVzz/h, for the isotope's tabulated quadrupole moment Q (Stone, IAEA, INDC(NDS)-0833, 2021). A site's number counts its element's sites in the structure's order.", "The remaining notes are on the crystal's structure and ground state.", "The gap in r²SCAN is typically 20 to 30% too narrow, by our tests."], "values": {"sites": {"Cs": {"Vzz_1e21_V_per_m2": -7.27, "asymmetry": 0.73, "isotope": "133Cs", "quadrupole_coupling_size_MHz": 0.603, "highest_NQR_line_MHz": 0.122}, "Sr": {"Vzz_1e21_V_per_m2": 4.4, "asymmetry": 0.36, "isotope": "87Sr", "quadrupole_coupling_size_MHz": 32.5, "highest_NQR_line_MHz": 5.36}, "P": {"Vzz_1e21_V_per_m2": 6.67, "asymmetry": 0.06}, "O1": {"Vzz_1e21_V_per_m2": 13.0, "asymmetry": 0.36, "Vzz_axis": "at 21° to its shortest bond (to P)", "isotope": "17O", "quadrupole_coupling_size_MHz": 8.05, "highest_NQR_line_MHz": 2.36}, "O2": {"Vzz_1e21_V_per_m2": 8.34, "asymmetry": 0.15, "Vzz_axis": "towards a neighbouring P", "isotope": "17O", "quadrupole_coupling_size_MHz": 5.16, "highest_NQR_line_MHz": 1.54}, "O3": {"Vzz_1e21_V_per_m2": 8.44, "asymmetry": 0.19, "Vzz_axis": "towards a neighbouring P", "isotope": "17O", "quadrupole_coupling_size_MHz": 5.22, "highest_NQR_line_MHz": 1.56}, "O4": {"Vzz_1e21_V_per_m2": 8.25, "asymmetry": 0.09, "Vzz_axis": "towards a neighbouring P", "isotope": "17O", "quadrupole_coupling_size_MHz": 5.11, "highest_NQR_line_MHz": 1.53}}}, "structure": {"cell": {"a": 10.58, "b": 6.079, "c": 13.522, "beta": 106.37}, "sites": [["Cs", "8f", 0.144, 0.2737, 0.6666], ["Sr", "4c", 0.25, 0.25, 0], ["P", "8f", 0.0351, 0.232, 0.3676], ["O", "4e", 0, 0.3278, 0.25], ["O", "8f", 0.0975, 0.2096, 0.1099], ["O", "8f", 0.1059, 0.0132, 0.3699], ["O", "8f", 0.1208, 0.4145, 0.4281]], "relaxed_in": "r²SCAN", "starting_structure": "a measured one from the Crystallography Open Database"}, "ground_state": {"method": "r²SCAN", "program": "dft", "energy_above_hull_meV_per_atom": 0, "magnetic_order": "none"}, "notes_on_the_results": {"notes": ["By Löwdin's projections, O1's p orbital along the axis of Vzz holds 1.48 electrons, and the two across it 1.80 each on average; O2's p orbital along the axis of Vzz holds 1.55 electrons, and the two across it 1.76 each on average; O3's p orbital along the axis of Vzz holds 1.55 electrons, and the two across it 1.76 each on average. These counts move charge from anions to cations, so they compare only between sites with like neighbours, and to about 0.03 electron. In our tests such counts followed large changes of a gradient, but not always those of about 10%."]}, "run_times": {"this_property": ["r²SCAN single point with electric field gradients (24 atoms, 100 k-points): 9 s on 16 vCPUs (AMD EPYC).", "r²SCAN single point (24 atoms, 100 k-points): 16 s on 16 vCPUs (AMD EPYC).", "Together these used 6.7 vCPU-minutes."]}}